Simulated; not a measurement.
{"formula": "Nb2PdS6", "space_group": "C2/m", "property": "Seebeck coefficient against doping and temperature", "of": {"carriers": "holes"}, "method": {"name": "Boltzmann equation at a constant relaxation time, on r²SCAN's bands with spin–orbit coupling and without rVV10", "program": "The DFT code and BoltzTraP2 26.3.1", "known_error": "In our tests on six undoped semimetals at 300 K, it had the wrong sign in four, and missed the measured coefficients by 9 to 177 μV/K. In later tests with the DFT code on ScAs and WSi₂, whose bands overlap by over 1 eV, it had the right signs, and missed their small coefficients by up to 7 μV/K. Our only test on a doped crystal whose bands overlap by over 0.1 eV in r²SCAN was Cu₃SbSe₄, which is really a semiconductor, and there it missed measured coefficients by up to 340 μV/K. Our checks add no k-points between the lines that a note describes, so a value can occasionally be off by several times what they show, above all where many bands cross near an edge, as in a supercell."}, "notes": ["Each mass is that of one parabolic band with as many holes and the same conductivity or Seebeck coefficient. Those are of the holes alone, and count the undoped crystal's own among them.", "While one sign of carrier conducts, the coefficient depends on how the relaxation time changes with energy, and not on its length. The second set of values has scattering in proportion to the density of states, which in doped crystals missed measurements by more, nearly always falling short, and sometimes had the wrong sign. Among undoped semimetals it had the measured sign in CoSi, NbP, NbAs, TaAs and ScAs, but on r²SCAN's bands not in Fe₂VAl.", "Doping only moves the Fermi level in the static crystal's bands, which is crude at 10²¹ per cm³. Phonon drag and polarons are left out, and whether the crystal can be so doped or so heated isn't calculated."], "caution": "Some of these results are doubtful; see the notes after them.", "values": {"net_doping_per_cm3": [1e+18, 1e+19, 1e+20, 1e+21], "seebeck_coefficient_microvolt_per_K": {"300 K": [-20, -20, -20, 10], "600 K": [-21, -21, -19, 11], "900 K": [-20, -20, -18, 7]}, "seebeck_coefficient_with_scattering_by_density_of_states_microvolt_per_K": {"300 K": [10, 11, 22, 8], "600 K": [28, 28, 34, 16], "900 K": [29, 29, 32, 15]}, "seebeck_coefficient_by_axis_microvolt_per_K": {"best conducting": {"300 K": [-22, -22, -22, 13], "600 K": [-22, -22, -21, 14], "900 K": [-20, -20, -18, 8]}, "second": {"300 K": [-4, -4, -5, -7], "600 K": [-6, -6, -5, -10], "900 K": [-12, -12, -10, -4]}, "third": {"300 K": [-51, -51, -51, -4], "600 K": [-103, -103, -100, 13], "900 K": [-121, -120, -116, 102]}}, "conductivity_over_relaxation_time_1e18_per_ohm_m_s": {"300 K": [53, 53, 51, 54], "600 K": [54, 54, 52, 53], "900 K": [55, 55, 54, 54]}, "conductivity_over_relaxation_time_by_axis_1e18_per_ohm_m_s": {"best conducting": {"300 K": [140, 140, 130, 140], "600 K": [140, 140, 140, 140], "900 K": [140, 140, 140, 140]}, "second": {"300 K": [19, 19, 19, 19], "600 K": [19, 19, 19, 18], "900 K": [19, 19, 19, 18]}, "third": {"300 K": [1.1, 1.1, 1.0, 0.61], "600 K": [1.3, 1.3, 1.2, 0.66], "900 K": [1.6, 1.6, 1.5, 1.0]}}, "undoped_seebeck_coefficient_microvolt_per_K": {"300 K": -20, "600 K": -21, "900 K": -20}, "undoped_seebeck_coefficient_with_scattering_by_density_of_states_microvolt_per_K": {"300 K": 9, "600 K": 28, "900 K": 29}, "undoped_seebeck_coefficient_by_axis_microvolt_per_K": {"best conducting": {"300 K": -22, "600 K": -22, "900 K": -20}, "second": {"300 K": -4, "600 K": -6, "900 K": -12}, "third": {"300 K": -51, "600 K": -103, "900 K": -121}}, "undoped_conductivity_over_relaxation_time_1e18_per_ohm_m_s": {"300 K": 53, "600 K": 54, "900 K": 55}, "undoped_conductivity_over_relaxation_time_by_axis_1e18_per_ohm_m_s": {"best conducting": {"300 K": 140, "600 K": 140, "900 K": 140}, "second": {"300 K": 19, "600 K": 19, "900 K": 19}, "third": {"300 K": 1.1, "600 K": 1.3, "900 K": 1.6}}, "undoped_carriers_of_each_sign_per_cm3": {"300 K": 3.9e+20, "600 K": 4.2e+20, "900 K": 4.8e+20}, "fermi_level_below_the_valence_band_top_eV": {"300 K": [0.24, 0.24, 0.25, 0.44], "600 K": [0.24, 0.25, 0.26, 0.44], "900 K": [0.25, 0.26, 0.27, 0.45]}, "conductivity_mass_in_electron_masses": {"300 K": [0.37, 0.37, 0.37, 0.53], "600 K": [0.39, 0.39, 0.4, 0.55], "900 K": [0.44, 0.44, 0.45, 0.6]}, "seebeck_mass_in_electron_masses": {"300 K": [0.62, 0.61, 0.6, 0.37], "600 K": [0.6, 0.6, 0.59, 0.34], "900 K": [0.56, 0.56, 0.55, 0.35]}, "highest_power_factor_over_relaxation_time_1e10_W_per_m_K2_s": {"300 K": 0.8, "600 K": 0.68, "900 K": 0.3}, "doping_at_that_power_factor_per_cm3": {"300 K": 9e+20, "600 K": 1e+21, "900 K": 1e+21}, "seebeck_coefficient_at_that_power_factor_microvolt_per_K": {"300 K": 13, "600 K": 11, "900 K": 7}, "overlap_of_these_bands_eV": 0.3}, "structure": {"cell": {"a": 11.886, "b": 3.28, "c": 9.978, "beta": 115.8}, "sites": [["Pd", "2a", 0, 0, 0], ["Nb", "4i", 0.3157, 0, 0.7076], ["S", "4i", 0.0114, 0, 0.2402], ["S", "4i", 0.2174, 0, 0.1263], ["S", "4i", 0.34, 0, 0.4596]], "relaxed_in": "r²SCAN+rVV10", "starting_structure": "a calculated one from the Materials Project"}, "ground_state": {"method": "r²SCAN+rVV10", "program": "dft", "energy_above_hull_meV_per_atom": 0, "magnetic_order": "none"}, "notes_on_the_results": {"notes": ["The undoped crystal's own electrons and holes change the coefficient by 10 μV/K or more up to 10²⁰ per cm³ at 300 K, up to 10²⁰ at 600 K and up to 10²¹ at 900 K, and the second set's often at heavier doping and lower temperature too. Those values, of which some even have their sign reversed, hang on the overlap, and on giving electrons and holes the same relaxation time. r²SCAN can close a real gap. HSE06 gives these bands a gap of 0.01 eV.", "The bands have an overlap of 0.30 eV, against an overlap of 0.29 eV without spin–orbit coupling. A narrow gap or an overlap can change much with the method, and these results with it.", "Within 0.3 eV of their top, the valence bands have maxima at the zone-boundary point k = (0, 0, 0.5) (one valley). Here k is in the reciprocal axes of the conventional cell. Valleys with a barrier of under 15 meV between them count as one. Where two bands cross, the interpolation can make the crossing look like a valley.", "The sums count the calculated bands' states within 1.2 eV of the band edges, with BoltzTraP2's limit on the Fermi function's argument (fd._FD_XMAX) set to 60. For the second set, our script finds the mean squared velocity at each energy in bins of 0.005 meV, on up to eight randomly shifted k-meshes.", "BoltzTraP2 interpolated the bands from 1,501 k-points that symmetry leaves distinct, and misses further points near the edges by about 1 meV. The crystal's lattice planes lie up to 9.0 Å apart, so each k-point near a band edge was put on a line of 12 across the zone, at right angles to those planes. As a check, the sums were repeated with lines of half as many, and with a Fourier series that is smoother from one line to the next, and on a coarser mesh of the interpolated bands, each time with other random shifts. That changes the given tables of Seebeck coefficients and conductivities by 2% or less, with a coefficient's size taken as at least 86 μV/K and at most 500.", "If the real crystal has a gap, even HSE06 may leave it too narrow or closed, since the structure was relaxed without one, which can move the bonds that set it.", "The undoped values hang on the overlap, and the coefficient above all on the assumption that electrons and holes have the same relaxation time. At 300, 600 and 900 K the two sets disagree even in its sign, so the bands alone don't settle it.", "The values without an axis are for grains of all orientations side by side. In so low a symmetry the axes are the conductivity's principal ones, which are found anew at each doping and temperature. It can conduct under 5% as well along the third as it does at best, so the coefficient there is of little use, and a few carriers of the other sign can set it.", "The highest power factor is sought among the dopings of 10¹⁷ to 10²¹ per cm³ that give the coefficient the carriers' own sign, and leave the Fermi level within 0.5 eV of the overlap. At 900 K it is still rising at one of those limits. At 300, 600 and 900 K its coefficient is under 100 μV/K in size, so the carriers' own conduction of heat would leave a poor thermoelectric."]}, "run_times": {"this_property": ["r²SCAN single point (9 atoms, 54 k-points): 8 s on 4 vCPUs (AMD EPYC).", "r²SCAN single point (9 atoms, 525 k-points): 8 s on 16 vCPUs (AMD EPYC).", "r²SCAN single point with band energies, 3 runs (9 atoms, 288 k-points): from 7 s (bands at 68 k-points) to 22 s (bands at 1,215 k-points) on 16 vCPUs (AMD EPYC), summing to 41 s.", "r²SCAN single point with band energies (9 atoms, 288 k-points, bands at 30 k-points): 17 s on 4 vCPUs (AMD EPYC).", "r²SCAN+SOC single point with band energies, 4 runs (9 atoms, 400 k-points): from 24 s (bands at 54 k-points) to 45 s (bands at 244 k-points) on 16 vCPUs (AMD EPYC), summing to 2.3 min.", "r²SCAN+SOC single point with band energies, 4 runs (9 atoms, 400 k-points): from 32 s to 55 s (both of those: bands at 231 k-points) on 16 vCPUs (Intel Xeon), summing to 2.8 min.", "BoltzTraP2, band interpolation and Boltzmann transport, 2 runs (9 atoms, 7 bands, 1,501 irreducible k-points): 93 s to 1.7 min each on 16 vCPUs.", "BoltzTraP2, band interpolation and Boltzmann transport, 2 runs (9 atoms, 7 bands): 44 s (1,501 irreducible k-points) and 80 s (1,021 irreducible k-points) on 4 vCPUs (AMD EPYC).", "BoltzTraP2, band interpolation and search for valleys (9 atoms, 7 bands, 584 irreducible k-points): 24 s on 4 vCPUs (Intel Xeon).", "Together these used 2.6 vCPU-hours."]}}